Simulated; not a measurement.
{"material": "amorphous Al₄₄B₃₁Ca₁₇Si₈ oxide", "nominal_atomic_percent": {"Al": 17.92, "B": 12.63, "Ca": 6.92, "O": 59.27, "Si": 3.26}, "how_its_cells_were_made": "The learned potential PET-MAD-S 1.6 cooled 6 melts of about 100 atoms (starting temperature 3300 to 3900 K) at 91 to 110 K/ps, with its pressure corrected to DFT's, to 45% of their starting temperature, and then to 300 K in a few ps. VASP, in r²SCAN+rVV10 without spin, then relaxed each glass's atoms and volume at 0 K. Springs kept the hot anions from pairing. So fast a quench leaves more disorder than a real glass has, and the composition may really crystallise or unmix.", "cell": "Number 2 of 6. One cell's values scatter about the glass's.", "atoms_in_the_cell": {"Al": 17, "B": 13, "Ca": 7, "O": 58, "Si": 3}, "structure": {"method": "A learned potential's quench, last relaxed in r²SCAN+rVV10 by our DFT code.", "cubic_cell_side_angstrom": 10.775, "positions_angstrom": {"Al": [[7.65, 6.11, 5.7], [3.06, 5.62, 8.04], [8.59, 4.71, 1.68], [7.05, 9.66, 6.5], [6.5, 2.03, 7.03], [3.22, 0.58, 8.9], [9.26, 9.64, 2.32], [0.83, 8.12, 7.4], [7.46, 6.94, 0.74], [10.45, 3.27, 3.8], [1.76, 0.92, 3.38], [8.97, 7.16, 8.52], [6.08, 3.53, 1.45], [3.42, 3.52, 3.16], [7.17, 0.8, 1.91], [9.49, 2.47, 8.36], [1.48, 6.56, 1.49]], "B": [[6.59, 8.92, 1.64], [6.78, 8.4, 9.01], [0.73, 1.08, 9.25], [8.27, 2.31, 0.11], [4.39, 8.8, 9.42], [1.36, 4.98, 3.48], [1.14, 3.34, 8.52], [5.2, 2.37, 9.64], [8.73, 3.38, 5.98], [3.48, 6.88, 10.57], [4.62, 8.83, 5.1], [10.2, 5.83, 10.45], [0.9, 9.56, 1.54]], "Ca": [[5.24, 1.13, 4.37], [9.25, 9.99, 9.8], [9.77, 0.46, 4.82], [1.75, 8.47, 4.02], [0.19, 5.34, 6.5], [4.93, 6.3, 2.95], [3.12, 3.96, 0.03]], "O": [[3.89, 1.94, 9.8], [8.87, 2.91, 9.86], [7.28, 9.43, 8.28], [8.02, 8.61, 1.54], [5.86, 8.7, 5.64], [1.6, 0.11, 9.5], [7.95, 3.16, 1.17], [8.22, 2.67, 7.12], [6.94, 5.39, 1.66], [10.12, 9.01, 3.73], [3.86, 4.5, 4.52], [9.89, 5.79, 9.13], [10.24, 8.39, 8.48], [0.05, 3.38, 7.67], [3.95, 10.11, 5.33], [1.92, 4.2, 2.48], [1.75, 10.3, 2.31], [9.09, 6.04, 0.58], [9.74, 4.46, 2.84], [0.26, 1.75, 3.28], [5.97, 1.92, 8.63], [8.44, 7.09, 4.48], [4.51, 4.14, 1.97], [7.94, 0.99, 0.27], [1.1, 2.41, 9.55], [0.65, 5.67, 0.23], [1.33, 6.32, 3.26], [5.62, 3.04, 5.9], [5.93, 7.77, 1.32], [8.44, 0.24, 2.97], [10.26, 0.89, 8.65], [3.19, 6.47, 1.08], [3.99, 7.96, 4.3], [6.13, 10.13, 1.91], [2.19, 4.14, 8.45], [3.25, 1.82, 3.46], [4.37, 5.18, 7.03], [3.43, 8.2, 10.21], [1.5, 0.12, 4.97], [6.14, 5.52, 5.07], [1.75, 6.64, 7.53], [6.14, 2.06, 2.5], [2.93, 0.97, 7.19], [0.88, 4.35, 4.61], [6.71, 0.56, 6.13], [1.12, 8.23, 1.5], [3.69, 5.9, 9.66], [10.73, 7.66, 5.85], [10.44, 10.02, 1.07], [5.64, 3.31, 10.53], [4.31, 10.03, 8.96], [1.97, 9.28, 6.88], [5.51, 8.0, 9.18], [7.74, 7.68, 9.8], [9.34, 2.64, 5.05], [7.94, 6.93, 7.19], [8.72, 4.71, 5.97], [8.69, 9.43, 5.82]], "Si": [[2.59, 10.56, 6.17], [9.43, 8.22, 5.02], [4.98, 4.56, 5.7]]}}, "density": {"method": "The volume that VASP's r²SCAN+rVV10 gave after the learned potential's quench.", "known_error": "It was 4% from the measured density (root mean square) in 45 oxide glasses and dense films.", "g_per_cm3": 2.51}, "thermal_conductivity": {"method": "Calculated by the harmonic theory of Allen and Feldman, in r²SCAN+rVV10 without spin, by our plane-wave PAW DFT code. That relaxed the cell's atoms again at its volume, to 0.003 eV/Å, and found its force constants by perturbation theory, at 500 eV and Γ. They were interpolated to 4×4×4 wavevectors, with the long-ranged forces of the Born charges. A mode's diffusivity sums its couplings to the others by the heat flux, and we gave that sum's delta function a Gaussian's standard deviation of 1.5 meV, which is four spacings of the lower half of the modes. The modes have Bose–Einstein statistics, and the structure is frozen at every temperature. Anharmonicity, the long free paths of sound waves, any electrons' heat and a film's interfaces are left out.", "known_error": "It usually reads low, and it failed its check on films. For about 55 bulk oxide glasses at room temperature, it gave a median 0.8 of the measured value, and 0.65 to 1.1 for eight in ten. About a quarter of those were measured as diffusivities, which we multiplied by our own heat capacities. For 19 oxide and nitride films the median was 0.8 too, but that range was 0.5 to 1.6, and it predicted the changes between one laboratory's films no better than assuming none. In–Zn and In–Ga–Zn oxides read 0.45 to 0.75, and no oxide of Hf or Zr could be checked. Other temperatures are nearly unchecked, and the cold values can be much lower still, as Si₃N₄'s was at 100 K.", "at_300_k_w_per_m_k": 0.84, "along_x_y_and_z_at_300_k_w_per_m_k": [0.842, 0.929, 0.748], "by_temperature_w_per_m_k": {"100 K": 0.429, "150 K": 0.592, "200 K": 0.704, "250 K": 0.783, "300 K": 0.84, "400 K": 0.915, "500 K": 0.96, "600 K": 0.99}}, "dielectric_response": {"method": "Perturbation theory in r²SCAN+rVV10 by our DFT code, on a shifted 2×2×2 mesh, with the ions' part from the harmonic modes at Γ. One soft mode can dominate that part in a cell.", "known_error": "These weren't themselves checked against measurements. In 356 oxide cells both constants were a median 2% above those of a method in VASP, whose static constant erred by about 25% against measured oxides. That one was 1.6 to 1.8 times too high for five of nine films with much La or Zr, and only 0.4 to 0.6 of the four highest measured constants, those of Nb₂O₅, SrTa₂O₆, LaLuO₃ and a bismuth borate.", "electronic_dielectric_constant": 2.48, "static_dielectric_constant": 6.54, "mean_born_charges_e": {"Al": 2.64, "B": 2.11, "Ca": 2.37, "O": -1.69, "Si": 3.03}}, "run_times": ["r²SCAN+rVV10 relaxation, perturbation theory with a field and Allen–Feldman sums in our DFT code (98 atoms): 378 s on 16 vCPUs (AMD EPYC)."]}